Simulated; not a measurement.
{"formula": "PdPtGe2", "space_group": "P-3m1", "property": "electric field gradients and quadrupole couplings", "method": {"name": "r²SCAN", "program": "our DFT code", "known_error": "These runs use's own PAW data, which differ from the ground state's."}, "notes": ["The gradients are for atoms at rest. Vzz is the tensor's principal value of largest size. A coupling is the size of eQVzz/h, for the isotope's tabulated quadrupole moment Q (Stone, IAEA, INDC(NDS)-0833, 2021).", "Spin–orbit coupling is left out, which can move the gradients at and beside Pt. In our tests it moved some heavy elements' by next to nothing, and Bi's in Bi₂Se₃ by over half.", "We haven't compared a gradient at Pt with measurement, so the known error doesn't cover it."], "caution": "Some of these results are doubtful; see the notes after them.", "structure": {"cell": {"a": 3.813, "c": 5.413}, "sites": [["Pd", "1a", 0, 0, 0], ["Pt", "1b", 0, 0, 0.5], ["Ge", "2d", "1/3", "2/3", 0.2565]], "relaxed_in": "r²SCAN", "starting_structure": "a calculated one from the Alexandria database"}, "values": {"sites": {"Pd": {"Vzz_1e21_V_per_m2": -6.03, "asymmetry": 0.0, "isotope": "105Pd", "quadrupole_coupling_size_MHz": 96.2, "highest_NQR_line_MHz": 28.9}, "Pt": {"Vzz_1e21_V_per_m2": -13.1, "asymmetry": 0.0, "Vzz_axis": "along c (towards a neighbouring Pd)"}, "Ge": {"Vzz_1e21_V_per_m2": 3.63, "asymmetry": 0.0, "isotope": "73Ge", "quadrupole_coupling_size_MHz": 17.2, "highest_NQR_line_MHz": 2.87}}}, "ground_state": {"method": "r²SCAN", "program": "our DFT code", "energy_above_hull_meV_per_atom": 69, "magnetic_order": "none"}, "notes_on_the_results": {"notes": ["By Löwdin's projections in our DFT code, Pt's d orbitals hold 8.93 electrons, and dxy + dx²−y² − (dxz + dyz)/2 − dz² is +0.08, with z along the axis of Vzz. These counts move charge from anions to cations, so they compare only between sites with like neighbours, and to about 0.03 electron. A positive imbalance makes Vzz more positive, but uneven p orbitals, which aren't counted, often outweigh it.", "The gradient at Pd and Pt is what is left of large parts that cancel. In our repeats of gradients over 0.3 × 10²¹ V/m² that passed our other checks, our DFT code's and VASP's sizes differed by over a quarter at 3 of 36 sites of Pd.", "At Pd and Ge, a coarser mesh of k-points may change the gradient by up to a quarter, or by 0.04 × 10²¹ V/m² where it is small.", "The remaining notes are on the crystal's structure and ground state.", "The crystal's relaxation began in space group P-1 with 4 atoms in the primitive cell, and ended within 0.03 Å of the higher symmetry of space group P-3m1.", "The crystal lies 69 meV per atom above another structure of this formula, one from OQMD in space group P2_1/m."]}, "run_times": {"this_property": ["Our DFT code, r²SCAN single point with electric field gradients (4 atoms, 15,138 k-points): 74 s on 16 vCPUs (Intel Xeon).", "Our DFT code, r²SCAN single point with electric field gradients on a coarser k-mesh as a check (4 atoms, 5,733 k-points): 2.3 min on 4 vCPUs (Intel Xeon).", "Our DFT code, r²SCAN single point (4 atoms, 3,300 k-points): 28 s on 16 vCPUs (Intel Xeon).", "Together these used 36 vCPU-minutes."]}}